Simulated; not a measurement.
{"formula": "Ca2MnFeO5", "space_group": "Pnma", "property": "magnetic ground state among collinear orders", "method": {"name": "r²SCAN+U (U = 1.7 eV on Mn and 2.5 eV on Fe)", "program": "dft", "known_error": "On oxides and halides with a U in our tests, it told rightly whether a magnet has a net moment or is an antiferromagnet in 158 of 184, missed measured ordered moments by 0.3 μB on average, and gave an order to 10 of 11 that really have none. Its competing phases and elements may have used one too. Put on one zero, their energies agreed within 0.13 meV per atom in nine of ten, but about one magnetic run in fifty ended in another state."}, "notes": ["The moments are spins alone, and a site's is that within a sphere whose radius is about 0.4 of its atom's shortest bond.", "A label such as O2 counts that element's sites, in the structure's order.", "In our tests on oxides, the gap in r²SCAN with a U missed measured ones by 0.5 eV on average, and was about as often too wide as too narrow."], "caution": "Some of these results are doubtful; see the notes after them.", "structure": {"cell": {"a": 5.283, "b": 15.433, "c": 5.426}, "sites": [["Ca", "8d", 0.0228, 0.1109, 0.4804], ["Mn", "4a", 0, 0, 0], ["Fe", "4c", 0.0534, 0.25, 0.9404], ["O", "4c", 0.4121, 0.25, 0.8854], ["O", "8d", 0.0288, 0.6425, 0.9319], ["O", "8d", 0.226, 0.5142, 0.2749]], "relaxed_in": "r²SCAN+U (U = 1.7 eV on Mn and 2.5 eV on Fe)", "starting_structure": "a calculated one from the Materials Project"}, "values": {"magnetic_order": "antiferromagnetic", "kind_of_order_is_decided_in_this_method": true, "net_moment_μB_per_formula_unit": 0.0, "site_moments_μB": {"Mn": [3.22, -3.22], "Fe": [3.67, -3.67], "O2": [0.13, -0.13]}, "list_of_orders": [{"order": "the ground state's order (spins opposed in all of the Fe–Fe pairs at 3.39 Å, all of the Fe–Mn pairs at 3.80 Å, all of the Mn–Mn pairs at 3.85 Å and all of the Fe–Fe pairs at 4.38 Å)", "energy_meV_per_magnetic_atom": -91}, {"order": "spins opposed in all of the Fe–Fe pairs at 3.39 Å, 3/4 of the Fe–Mn pairs at 3.80 Å, half of the Mn–Mn pairs at 3.85 Å and all of the Fe–Fe pairs at 4.38 Å", "energy_meV_per_magnetic_atom": -87}, {"order": "spins opposed in all of the Fe–Fe pairs at 3.39 Å, half of the Fe–Mn pairs at 3.80 Å, none of the Mn–Mn pairs at 3.85 Å and all of the Fe–Fe pairs at 4.38 Å", "energy_meV_per_magnetic_atom": -82}, {"order": "Fe opposed to Mn (spins opposed in none of the Fe–Fe pairs at 3.39 Å, all of the Fe–Mn pairs at 3.80 Å, none of the Mn–Mn pairs at 3.85 Å and none of the Fe–Fe pairs at 4.38 Å)", "energy_meV_per_magnetic_atom": -64}, {"order": "parallel spins", "energy_meV_per_magnetic_atom": 0}]}, "ground_state": {"method": "r²SCAN+U", "program": "dft", "energy_above_hull_meV_per_atom": 6}, "notes_on_the_results": {"notes": ["By their coarse meshes of k-points, the list's energies can be several meV off.", "Spins are opposed in all of the Fe–Fe pairs at 3.35 Å and in all of the Mn–Mn pairs at 3.79 Å. The spins form alternating (120) layers, 2.2 Å apart. The pairs that O bridges at over 140° are Mn–O–Mn at 3.79 Å (163°), all opposed; and Fe–O–Mn at 3.88 Å (144°), all opposed.", "This is the lowest state found from 30 collinear starts. The list's distances and energies, per Mn or Fe atom, are from rougher runs with fewer k-points, on the structure relaxed from parallel spins. With the two compared states relaxed and with the full k-points, this state lies 115 meV per Mn or Fe atom below parallel spins. The list leaves out further states, from −80 up. In the list, the state at 0 is a metal.", "The electrons with a U may settle in several states, and this is the lowest that a search found in this cell."]}}